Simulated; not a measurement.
{"formula": "MnNi4Pt4", "space_group": "I4/mmm", "property": "magnetocrystalline anisotropy and orbital moments", "method": {"name": "r²SCAN with spin–orbit coupling, in the projected form, by second variation, summed by tetrahedra", "program": "dft", "known_error": "On 20 ferromagnetic metals in our tests, given their measured structures and orders, it had the measured easy direction for 16 and the anisotropy constant within a factor of two for 10, but another order can reverse its sign. r²SCAN has no unique form for spins that can tilt. On 60 random magnets with small cells, in the DFT code but with smearing, older PAW data and coarser k-meshes, the spin–orbit part in its multicollinear form, which we trust less, differed from the projected form's by a median of 21%, and had the other sign for 6. In the projected form, second variation came within 10% of self-consistent runs for 56 of the 58 of those that had both."}, "notes": ["With so heavy an element, second variation can be a third off a self-consistent result.", "The anisotropy is for 0 K, and includes the dipolar energy. We haven't tested the orbital moments against measurements.", "The remaining notes are on the crystal's structure and ground state.", "r²SCAN can give a metal moments that are too large, or that the real one lacks, and can choose the wrong order."], "structure": {"cell": {"a": 7.923, "c": 3.772}, "sites": [["Mn", "2a", 0, 0, 0], ["Ni", "8h", 0.336, 0.336, 0], ["Pt", "8i", 0.3213, 0, 0]], "relaxed_in": "r²SCAN", "starting_structure": "a calculated one from the Alexandria database"}, "values": {"anisotropy_constant_MJ_per_m3": -4.8, "anisotropy_energy_meV_per_magnetic_atom": -0.71, "easy_plane_at_right_angles_to": "c", "direction_is_clear_of_the_k_point_error": true, "field_that_turns_it_out_of_the_plane_T": 15, "spin_magnetisation_T": 0.83, "orbital_moments_μB": {"spins along c": {"Mn": 0.045, "Ni": 0.032, "Pt": 0.059}, "spins along [110]": {"Mn": 0.031, "Ni": 0.017, "Pt": 0.075}}}, "ground_state": {"method": "r²SCAN", "program": "dft", "energy_above_hull_meV_per_atom": 34, "magnetic_order": "ferromagnetic"}, "notes_on_the_results": {"notes": ["Spin–orbit coupling is added to the collinear state by second variation. In r²SCAN the spin moments within atomic spheres are Mn 3.70, Ni 0.93, Pt 0.31 μB. The magnetic atoms are taken to be those of Mn and Ni.", "The spins lie in the plane at right angles to c. Along c they cost 0.71 meV per magnetic atom more, so K = −4.80 MJ/m³, to within about 0.16 from the k-points and how they are summed.", "In meV per magnetic atom, the energy along [110] less that along c is made of −0.72 from spin–orbit coupling in second variation with smearing, +0.00 from removing the smearing and +0.01 from the dipolar fields between the atoms (without a sample's shape). Half the change in each element's spin–orbit energy is Mn +0.12, Ni +0.03, Pt −0.76. That splits what two elements cause together equally between them, and would add up to the first part if second order were exact.", "Orbital moments are means over a site's atoms, projected on orthogonalised (Löwdin) atomic orbitals, in second variation, and positive where parallel to the atom's spin.", "As a magnet it has no easy axis, and so no magnetic hardness.", "The dipolar part is summed over the spin density of the run without spin–orbit coupling. It leaves out each atom's field on itself, taking an atom to be all the points that lie nearest to it.", "In its projected form, r²SCAN sees the spin density only along the direction that is being tested, so a tilt of the spins away from that direction has no exchange field.", "The finest k-mesh has 9,720 points. The directions' energies are summed on it by tetrahedra, which have no smearing but converge more slowly with the k-mesh. The density, the spin and orbital moments and the elements' shares have a Gaussian smearing of 0.1 eV. The PAW data and the cutoff, of 627 eV, are the defaults of the DFT code."]}, "run_times": {"this_property": ["r²SCAN single point (9 atoms, 360 k-points, spin-polarised): 53 s on 4 vCPUs (Intel Xeon).", "NumPy and SciPy, dipolar sum over the spin density: 9 s on 4 vCPUs (Intel Xeon).", "r²SCAN single point with force-theorem magnetic anisotropy, continued from the converged state, 2 runs (9 atoms, 360 k-points, spin-polarised): 8.4 min (2,880-point k-mesh for the non-self-consistent bands) and 19 min (9,720-point k-mesh for the non-self-consistent bands) on 4 vCPUs (Intel Xeon).", "Together these used 1.9 vCPU-hours."]}}